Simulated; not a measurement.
{"formula": "Cu6SnO8", "space_group": "Fm-3m", "property": "altermagnetism and spin splitting", "method": {"name": "r²SCAN+U (U = 3 eV on Cu)", "program": "dft", "known_error": "Its classing of a given order agreed with a second analysis for all 137 antiferromagnets in our tests, so it is as sure as the calculated order and structure."}, "notes": ["These values belong to the calculated collinear order, which may well not be the real one, and another order would have others.", "The values leave out spin–orbit coupling.", "The remaining notes are on the crystal's structure and ground state.", "In our tests on ten oxides and oxychlorides of divalent Cu, the gap in r²SCAN with a U missed measured ones by 0.4 eV on average, and was from 1.0 too narrow to 0.4 too wide.", "r²SCAN+U can choose the wrong magnetic order, or give one to a crystal that really has none."], "caution": "The crystal's structure or ground state is in some doubt; see the notes after the results.", "structure": {"cell": {"a": 9.167}, "sites": [["Cu", "24d", 0, 0.25, 0.25], ["Sn", "4a", 0, 0, 0], ["O", "32f", 0.1391, 0.1391, 0.1391]], "relaxed_in": "r²SCAN+U (U = 3 eV on Cu)", "starting_structure": "a calculated one from the Materials Project"}, "values": {"is_altermagnet": false, "largest_spin_moment_within_a_sphere_μB": 0.62, "best_other_order_less_best_altermagnet_meV_per_magnetic_atom": -8.2}, "ground_state": {"method": "r²SCAN+U", "program": "dft", "energy_above_hull_meV_per_atom": 57, "magnetic_order": "antiferromagnetic"}, "notes_on_the_results": {"notes": ["In the calculated order, spins are opposed in 2/3 of the Cu–Cu pairs at 3.24 Å and in 4/9 at 4.58 Å. The real crystal's pattern can be another.", "It isn't an altermagnet, since a translation takes one spin's atoms to the other's, which makes the two spins' bands the same at every k-point. Of the orders that were searched, the best altermagnet lies 8.2 meV per Cu higher. That compares the best order of each sort on the structure and k-points of the search's rougher runs, and so leaves out what each gains by relaxing.", "The remaining notes are on the crystal's structure and ground state.", "The crystal's relaxation began in space group R-3m with 15 atoms in the primitive cell, and ended within 0.03 Å of the higher symmetry of space group Fm-3m.", "In its magnetic order, a distortion shifts atoms by up to 0.07 Å, which is averaged out in the structure that is given."]}}